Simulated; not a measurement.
{"material": "amorphous Nd₂O₃ on monolayer MoSe₂", "family": "amorphous insulators on monolayer channels", "design": {"channel": "MoSe2", "host": "Nd", "guest": null, "share": 0.4, "nitrogen": 0}, "what": "one periodic stack of partly crystallised Nd₂O₃ and monolayer MoSe₂, with two interfaces", "formula": "Mo12Nd44H8O70Se24", "method": "A stack is periodic, with one perfect trigonal prismatic sheet of 12 formula units between the two faces of a film of the insulator. The film was melted and quenched alone by the learned potential PET-MAD, with every mass set to 25 u, and four hydrogens on each face, which extra anions balance (two H₂O in an oxide). Restraints kept it within 21 Å, the anions apart, and each hydrogen on an anion near its face. That potential, with D3's dispersion, laid the sheet on the film and set the stack's height. Then r²SCAN+rVV10 relaxed its atoms for up to about eight steps at Γ, and r²SCAN at one other k-point lined up the sheet and the film's middle by the potentials at their atoms. The insulator's edges are medians over 6 cells of the glass alone, which PET-MAD quenched and r²SCAN relaxed. They are from PBE0 with 1/ε∞ of exact exchange, in one snapshot of PET-MAD's zero-point and 300 K vibrations. The sheet is cut from the 2H crystal, as r²SCAN+rVV10 relaxes that. Its edges are the free sheet's in HSE06, each moved as spin–orbit coupling moves r²SCAN's. The code is our DFT code, but for the crystal, the spin–orbit shifts and the glass's ε∞, which are VASP's.", "check_against_measurements": {"summary": "This method failed its check, against 20 barriers for holes by photoemission on MoS₂ and WS₂ of one or more layers. A change of insulator was 1.31 eV off (root mean square), where 0.5 was allowed and predicting no change gives 1.28. The values were 1.0 eV off, and the worst, one each of TiO₂ and ZnO, 2.5 eV. Three changes of channel on silica were 0.95 eV off, against 0.57. Six conduction edges by internal photoemission were from 0.4 eV too low to 1.4 eV too high. These figures are from before hydrogen was tethered to the anions in the melt. The channel's gap, which the barrier for electrons subtracts, is unchecked, as are the density, the permittivity and the bonds.", "properties": {}}, "known_limit": "Where our DFT code holds a lanthanide's 4f shell in the core, it uses pslibrary's PAW files with an added f projector. That projector was set by agreement with VASP, so a repeat in VASP isn't wholly independent.", "caveats": ["The barriers rest on the dipoles of the film's faces, which the potential and the assumed amount of hydrogen set, and the standard errors leave that out. The potential feels no long-range field, and nothing keeps a film unpolarised. So a stack's barriers are for the film's middle, between faces whose own can differ by 2 eV. An insulator that is grown on a sheet may meet it quite differently, and its screening of the sheet's gap isn't included.", "A stack has a gap if r²SCAN gives it over 0.3 eV at its one k-point. The others are averaged in, and the mean is unsound if they are the majority.", "The learned potential treated Nd as La. DFT has Nd with its 4f shell in the core, so the edges leave out any 4f levels.", "By our own rule, a cell is partly crystallised if its cations' strongest Bragg peak is over half a perfect crystal's. Glassy ones have 0.15 to 0.4 of it, and some lie between.", "The hybrid's gaps of these glasses can miss those of real films by about 2 eV either way. Silica's is 9.9 eV against a measured 8.9 (Afanas'ev and Stesmans, 2000).", "The quick quench leaves defects in some films, such as molecules of water, or silicon with under four anions."], "caution": "Some of these results are doubtful; see the notes after them.", "this_stack": {"electron_barrier_ev": 2.34, "hole_barrier_ev": 0.813, "r2scan_gap_at_one_k_point_ev": 1.268}, "mean_of_all_stacks": {"electron_barrier_ev": 3.216, "hole_barrier_ev": -0.063, "percent_with_a_gap": 87.5}, "partly_crystallised": true, "strongest_bragg_peak_of_the_cations": 0.751, "closest_pair_across_without_hydrogen": {"atoms": "Se–O", "angstrom": 3.08}, "hydrogens_on_no_anion": 0, "oxygens_with_two_or_more_hydrogens": 0, "quench_ps": 16.2, "structure_from_learned_potential": {"lattice_angstrom": [[11.46, 0.0, 0.0], [-5.73, 9.924, 0.0], [0.0, 0.0, 24.747]], "sites_fractional": [["Mo", 0.166, 0.6549, 0.0652], ["Se", 0.8353, 0.3217, 0.9988], ["Se", 0.8354, 0.3222, 0.1305], ["Mo", 0.3352, 0.9895, 0.0653], ["Se", 0.9996, 0.655, 0.9978], ["Se", 0.9976, 0.6532, 0.1312], ["Mo", 0.1663, 0.1551, 0.0664], ["Se", 0.8329, 0.8216, 0.9977], ["Se", 0.8338, 0.8209, 0.1329], ["Mo", 0.3341, 0.4896, 0.0664], ["Se", 0.9991, 0.1525, 0.9999], ["Se", 0.9999, 0.1546, 0.1333], ["Mo", 0.501, 0.8221, 0.0654], ["Se", 0.1688, 0.4897, 0.9995], ["Se", 0.1673, 0.4902, 0.1333], ["Mo", 0.5014, 0.3219, 0.0659], ["Se", 0.1678, 0.9898, 0.999], ["Se", 0.1664, 0.9865, 0.1311], ["Mo", 0.6678, 0.6559, 0.0652], ["Se", 0.3335, 0.3216, 1.0], ["Se", 0.3347, 0.3225, 0.1328], ["Mo", 0.8337, 0.9868, 0.0658], ["Se", 0.4994, 0.6549, 0.9987], ["Se", 0.5019, 0.6563, 0.1325], ["Mo", 0.6668, 0.1549, 0.065], ["Se", 0.334, 0.8222, 0.9986], ["Se", 0.3323, 0.8213, 0.1316], ["Mo", 0.8324, 0.4886, 0.0646], ["Se", 0.5008, 0.1561, 0.9984], ["Se", 0.5008, 0.1549, 0.1325], ["Mo", 0.9978, 0.8206, 0.0648], ["Se", 0.6656, 0.4877, 0.998], ["Se", 0.6675, 0.4897, 0.1322], ["Mo", 0.0029, 0.3219, 0.0658], ["Se", 0.667, 0.9879, 0.9982], ["Se", 0.6692, 0.9905, 0.1314], ["O", 0.7996, 0.9552, 0.8538], ["Nd", 0.5941, 0.8471, 0.79], ["Nd", 0.6393, 0.3299, 0.4392], ["O", 0.5687, 0.577, 0.3657], ["Nd", 0.13, 0.6313, 0.5878], ["Nd", 0.3068, 0.8683, 0.8578], ["O", 0.7885, 0.6306, 0.8659], ["Nd", 0.1896, 0.1725, 0.7259], ["O", 0.8924, 0.203, 0.5837], ["O", 0.6151, 0.2361, 0.3536], ["Nd", 0.0588, 0.7024, 0.4515], ["O", 0.8258, 0.2835, 0.4509], ["O", 0.0326, 0.9324, 0.7291], ["O", 0.0303, 0.9909, 0.2545], ["O", 0.0991, 0.5281, 0.4205], ["Nd", 0.6148, 0.1091, 0.2799], ["O", 0.8056, 0.5084, 0.3916], ["Nd", 0.4249, 0.6375, 0.5405], ["O", 0.5395, 0.2447, 0.5503], ["Nd", 0.6062, 0.754, 0.3052], ["Nd", 0.096, 0.9484, 0.5813], ["O", 0.1491, 0.1866, 0.5228], ["Nd", 0.3008, 0.7811, 0.2889], ["Nd", 0.5008, 0.268, 0.6425], ["O", 0.5224, 0.0683, 0.4502], ["Nd", 0.7612, 0.6138, 0.568], ["O", 0.4214, 0.4524, 0.5854], ["O", 0.3801, 0.0187, 0.2857], ["O", 0.1562, 0.0408, 0.3538], ["O", 0.2519, 0.8708, 0.6156], ["Nd", 0.1253, 0.2687, 0.6081], ["O", 0.4134, 0.5943, 0.7674], ["O", 0.2579, 0.1405, 0.634], ["O", 0.7221, 0.7391, 0.7656], ["O", 0.6518, 0.8985, 0.6913], ["O", 0.7879, 0.8965, 0.3604], ["O", 0.9898, 0.6814, 0.7768], ["O", 0.1914, 0.9449, 0.4929], ["Nd", 0.2853, 0.1879, 0.8649], ["Nd", 0.3599, 0.7015, 0.4154], ["O", 0.9481, 0.0135, 0.6223], ["O", 0.6451, 0.5089, 0.6655], ["O", 0.3495, 0.6171, 0.3289], ["O", 0.3573, 0.6723, 0.6313], ["Nd", 0.9212, 0.4016, 0.3608], ["O", 0.9477, 0.5686, 0.297], ["O", 0.0078, 0.2521, 0.7142], ["O", 0.4393, 0.1053, 0.8616], ["O", 0.631, 0.5164, 0.4902], ["O", 0.4352, 0.3173, 0.3], ["O", 0.1331, 0.3033, 0.8901], ["O", 0.1568, 0.4548, 0.5597], ["Nd", 0.8239, 0.836, 0.6813], ["Nd", 0.4863, 0.5826, 0.6686], ["Nd", 0.363, 0.0554, 0.3786], ["O", 0.886, 0.8198, 0.5236], ["O", 0.0939, 0.2437, 0.3976], ["Nd", 0.945, 0.5344, 0.8498], ["Nd", 0.1828, 0.4974, 0.7266], ["O", 0.8171, 0.174, 0.3285], ["Nd", 0.8415, 0.5215, 0.7017], ["O", 0.7688, 0.3406, 0.642], ["O", 0.3286, 0.4868, 0.4631], ["Nd", 0.9485, 0.8648, 0.8217], ["O", 0.2877, 0.7397, 0.5082], ["Nd", 0.7869, 0.1506, 0.6791], ["Nd", 0.2622, 0.1433, 0.2537], ["Nd", 0.0697, 0.3409, 0.474], ["Nd", 0.5739, 0.5068, 0.8014], ["O", 0.7197, 0.4166, 0.7779], ["Nd", 0.4584, 0.9007, 0.6614], ["Nd", 0.2946, 0.5454, 0.8654], ["O", 0.0753, 0.4417, 0.8065], ["O", 0.9421, 0.7346, 0.6383], ["Nd", 0.9406, 0.2042, 0.8199], ["Nd", 0.7802, 0.2971, 0.5515], ["O", 0.8726, 0.0519, 0.4706], ["Nd", 0.9847, 0.1165, 0.315], ["O", 0.4011, 0.2575, 0.423], ["Nd", 0.722, 0.7071, 0.4323], ["O", 0.5939, 0.0066, 0.5813], ["O", 0.7051, 0.3273, 0.2436], ["O", 0.3515, 0.864, 0.7557], ["O", 0.6517, 0.7336, 0.597], ["O", 0.236, 0.8041, 0.3797], ["Nd", 0.3254, 0.3913, 0.3579], ["Nd", 0.9711, 0.8067, 0.3085], ["O", 0.1241, 0.7885, 0.2432], ["O", 0.4531, 0.7756, 0.8614], ["Nd", 0.7738, 0.9556, 0.5512], ["Nd", 0.4086, 0.9795, 0.5261], ["Nd", 0.579, 0.1851, 0.7898], ["Nd", 0.7018, 0.036, 0.4121], ["O", 0.9265, 0.545, 0.5348], ["O", 0.5233, 0.9021, 0.3509], ["O", 0.279, 0.3869, 0.6833], ["O", 0.0905, 0.1239, 0.8095], ["O", 0.9542, 0.7988, 0.4093], ["O", 0.0757, 0.5913, 0.6805], ["O", 0.1486, 0.9376, 0.8595], ["Nd", 0.6638, 0.4641, 0.3063], ["Nd", 0.1474, 0.8173, 0.7136], ["O", 0.5831, 0.7994, 0.4711], ["Nd", 0.3856, 0.3264, 0.5081], ["O", 0.7296, 0.0995, 0.7717], ["O", 0.5467, 0.1275, 0.6922], ["O", 0.157, 0.6463, 0.8822], ["O", 0.3959, 0.255, 0.7732], ["O", 0.5219, 0.866, 0.2424], ["O", 0.1814, 0.278, 0.2836], ["O", 0.794, 0.2864, 0.8625], ["O", 0.4252, 0.4337, 0.8669], ["Nd", 0.0563, 0.0272, 0.4425], ["O", 0.7527, 0.6834, 0.2757], ["H", 0.5224, 0.8522, 0.204], ["H", 0.7503, 0.3617, 0.2097], ["H", 0.9773, 0.5811, 0.2599], ["H", 0.1302, 0.84, 0.2116], ["H", 0.7659, 0.9395, 0.8903], ["H", 0.1051, 0.2926, 0.9273], ["H", 0.7558, 0.2536, 0.8977], ["H", 0.758, 0.6284, 0.9024]]}, "structure_after_r2scan": {"lattice_angstrom": [[11.46, 0.0, 0.0], [-5.73, 9.924, 0.0], [0.0, 0.0, 24.747]], "sites_fractional": [["Mo", 0.165, 0.6394, 0.0638], ["Se", 0.8325, 0.3055, 0.9976], ["Se", 0.8338, 0.3057, 0.1311], ["Mo", 0.3333, 0.9728, 0.0644], ["Se", 0.9981, 0.6387, 0.9965], ["Se", 0.9979, 0.6377, 0.1314], ["Mo", 0.1651, 0.1386, 0.0649], ["Se", 0.8329, 0.8055, 0.9968], ["Se", 0.8321, 0.8052, 0.132], ["Mo", 0.3327, 0.4727, 0.0643], ["Se", 0.9993, 0.1378, 0.9971], ["Se", 0.9987, 0.1389, 0.1321], ["Mo", 0.4987, 0.8052, 0.064], ["Se", 0.1669, 0.4745, 0.9971], ["Se", 0.1658, 0.473, 0.1314], ["Mo", 0.4993, 0.305, 0.0646], ["Se", 0.1658, 0.9724, 0.9975], ["Se", 0.1662, 0.9721, 0.1317], ["Mo", 0.6656, 0.6392, 0.064], ["Se", 0.3321, 0.3044, 0.9975], ["Se", 0.3327, 0.3057, 0.1319], ["Mo", 0.8336, 0.9721, 0.0642], ["Se", 0.4986, 0.6389, 0.9965], ["Se", 0.4995, 0.6392, 0.1315], ["Mo", 0.6656, 0.1393, 0.0643], ["Se", 0.3324, 0.8064, 0.9965], ["Se", 0.3313, 0.8049, 0.1312], ["Mo", 0.8319, 0.4724, 0.0642], ["Se", 0.4995, 0.1391, 0.9969], ["Se", 0.4993, 0.1386, 0.1321], ["Mo", 0.9984, 0.8049, 0.0645], ["Se", 0.6649, 0.4714, 0.9969], ["Se", 0.6656, 0.4732, 0.1315], ["Mo", 0.0001, 0.3055, 0.064], ["Se", 0.6659, 0.9723, 0.9968], ["Se", 0.6678, 0.9732, 0.1304], ["O", 0.8209, 0.9705, 0.8487], ["Nd", 0.6224, 0.8763, 0.7902], ["Nd", 0.6267, 0.3219, 0.4512], ["O", 0.5606, 0.5798, 0.3689], ["Nd", 0.1377, 0.6372, 0.5865], ["Nd", 0.3083, 0.877, 0.847], ["O", 0.8023, 0.6439, 0.8612], ["Nd", 0.1959, 0.1786, 0.7186], ["O", 0.8504, 0.1717, 0.5922], ["O", 0.619, 0.2346, 0.362], ["Nd", 0.0724, 0.7123, 0.4536], ["O", 0.8231, 0.29, 0.4584], ["O", 0.035, 0.9428, 0.7242], ["O", 0.0176, 0.9892, 0.2582], ["O", 0.0841, 0.5232, 0.4197], ["Nd", 0.6175, 0.1119, 0.2885], ["O", 0.7751, 0.5072, 0.3974], ["Nd", 0.4578, 0.6862, 0.546], ["O", 0.5689, 0.2477, 0.5495], ["Nd", 0.6079, 0.7588, 0.312], ["Nd", 0.0953, 0.9449, 0.582], ["O", 0.1503, 0.1979, 0.5225], ["Nd", 0.3112, 0.7936, 0.2981], ["Nd", 0.5114, 0.2738, 0.6353], ["O", 0.5176, 0.0576, 0.4524], ["Nd", 0.753, 0.6221, 0.5696], ["O", 0.4566, 0.4884, 0.5814], ["O", 0.3873, 0.0262, 0.291], ["O", 0.1577, 0.0401, 0.3535], ["O", 0.2456, 0.8683, 0.6167], ["Nd", 0.0919, 0.2488, 0.6048], ["O", 0.3906, 0.5792, 0.7592], ["O", 0.265, 0.1381, 0.6299], ["O", 0.718, 0.7443, 0.763], ["O", 0.6555, 0.9206, 0.694], ["O", 0.7992, 0.8995, 0.3618], ["O", 0.9878, 0.6918, 0.7736], ["O", 0.1844, 0.9422, 0.4961], ["Nd", 0.2905, 0.2005, 0.8551], ["Nd", 0.3711, 0.7099, 0.4202], ["O", 0.9517, 0.0138, 0.617], ["O", 0.6334, 0.5001, 0.6699], ["O", 0.3521, 0.6245, 0.3329], ["O", 0.3449, 0.6626, 0.6326], ["Nd", 0.8916, 0.4005, 0.3692], ["O", 0.9214, 0.564, 0.3043], ["O", 0.0019, 0.25, 0.7132], ["O", 0.4418, 0.1132, 0.8547], ["O", 0.6309, 0.5157, 0.4926], ["O", 0.4275, 0.3076, 0.31], ["O", 0.1431, 0.3119, 0.8841], ["O", 0.0762, 0.4171, 0.5607], ["Nd", 0.8219, 0.8491, 0.6792], ["Nd", 0.4755, 0.5702, 0.6684], ["Nd", 0.3717, 0.0651, 0.383], ["O", 0.8733, 0.8216, 0.5216], ["O", 0.1118, 0.2415, 0.3992], ["Nd", 0.9596, 0.547, 0.8445], ["Nd", 0.1716, 0.4905, 0.7158], ["O", 0.8228, 0.1795, 0.3359], ["Nd", 0.8392, 0.5327, 0.7014], ["O", 0.7738, 0.354, 0.6443], ["O", 0.3245, 0.5048, 0.4681], ["Nd", 0.9627, 0.8786, 0.8148], ["O", 0.2894, 0.7435, 0.5094], ["Nd", 0.7774, 0.1618, 0.682], ["Nd", 0.2514, 0.1299, 0.2652], ["Nd", 0.0635, 0.3376, 0.4691], ["Nd", 0.5915, 0.52, 0.7989], ["O", 0.7189, 0.4154, 0.7787], ["Nd", 0.4515, 0.8914, 0.6625], ["Nd", 0.3002, 0.5548, 0.8495], ["O", 0.0848, 0.4564, 0.7996], ["O", 0.9269, 0.736, 0.641], ["Nd", 0.9561, 0.2209, 0.8138], ["Nd", 0.8264, 0.338, 0.5557], ["O", 0.8857, 0.0735, 0.4712], ["Nd", 0.9878, 0.1215, 0.3216], ["O", 0.4014, 0.2516, 0.4327], ["Nd", 0.7309, 0.6977, 0.433], ["O", 0.5458, 0.9272, 0.5748], ["O", 0.6876, 0.3201, 0.2469], ["O", 0.3412, 0.8828, 0.7515], ["O", 0.6613, 0.75, 0.6045], ["O", 0.2504, 0.8143, 0.3861], ["Nd", 0.3211, 0.3992, 0.3563], ["Nd", 0.9581, 0.8051, 0.3125], ["O", 0.1229, 0.7842, 0.2539], ["O", 0.4566, 0.7864, 0.8509], ["Nd", 0.7755, 0.9598, 0.5497], ["Nd", 0.4066, 0.986, 0.5288], ["Nd", 0.5621, 0.1876, 0.7787], ["Nd", 0.7028, 0.0402, 0.4165], ["O", 0.9409, 0.5814, 0.5375], ["O", 0.5306, 0.9089, 0.354], ["O", 0.2618, 0.3776, 0.6706], ["O", 0.1008, 0.1349, 0.803], ["O", 0.9606, 0.7999, 0.41], ["O", 0.0679, 0.596, 0.677], ["O", 0.1524, 0.9481, 0.8597], ["Nd", 0.6524, 0.4616, 0.3143], ["Nd", 0.1386, 0.8192, 0.7072], ["O", 0.5952, 0.8068, 0.4696], ["Nd", 0.3792, 0.3589, 0.5063], ["O", 0.7272, 0.1165, 0.7775], ["O", 0.5448, 0.1243, 0.6845], ["O", 0.1675, 0.6592, 0.8785], ["O", 0.3975, 0.2627, 0.7662], ["O", 0.5267, 0.8725, 0.2477], ["O", 0.1803, 0.282, 0.2846], ["O", 0.8597, 0.3193, 0.8735], ["O", 0.4328, 0.4466, 0.8611], ["Nd", 0.0592, 0.0282, 0.445], ["O", 0.7409, 0.6773, 0.2792], ["H", 0.5244, 0.8583, 0.2093], ["H", 0.7618, 0.3728, 0.2231], ["H", 0.9671, 0.5834, 0.2699], ["H", 0.1272, 0.8305, 0.2208], ["H", 0.7959, 0.9587, 0.8864], ["H", 0.1006, 0.3149, 0.9172], ["H", 0.769, 0.2639, 0.8862], ["H", 0.7743, 0.6484, 0.8975]]}, "definitions": "The barrier for holes is the channel's valence edge less the insulator's, and that for electrons is the insulator's conduction edge less the channel's. By our own rule, the glass's valence edge passes over one filled level for every 20 anions, which in oxides usually puts it 0.2 to 0.7 eV under the highest, and with nitrogen can put it further. Its conduction edge passes over up to as many empty levels that are spread over fewer than ten atoms.", "notes_on_the_results": {"caveats": ["Half or more of this design's stacks partly crystallised, so its mean barriers aren't those of a wholly amorphous insulator."]}, "run_times": ["r²SCAN and HSE06 on the channel in our DFT code, 2 runs (3 to 12 atoms): 10 to 58 s each on 16 vCPUs (AMD EPYC).", "melt, quench and vibrations of the glass with PET-MAD, 6 runs (95 atoms): 1,860 to 2,078 s each on 4 vCPUs (AMD EPYC).", "r²SCAN relaxation of the glass in our DFT code, 6 runs (95 atoms): 143 to 691 s each on 16 vCPUs (AMD EPYC, Intel Xeon).", "levels of the glass in our DFT code, once with HSE06 and twice with dielectric-dependent PBE0, 6 runs (95 atoms): 255 to 420 s each on 16 vCPUs (AMD EPYC, Intel Xeon).", "melt and quench of the film with PET-MAD, 16 runs (122 atoms): 848 to 1,740 s each on 4 vCPUs (AMD EPYC, Intel Xeon).", "relaxation of the sheet on the film with PET-MAD and D3, 16 runs (158 atoms): 372 to 625 s each on 4 vCPUs (AMD EPYC).", "r²SCAN+rVV10 relaxation of the stack in our DFT code, 16 runs (158 atoms): 96 to 203 s each on 16 vCPUs (AMD EPYC, Intel Xeon)."]}